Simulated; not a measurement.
{"formula": "C11H17F3N2O2", "space_group": "P-1", "property": "spin–orbit splittings at the band edges", "method": {"name": "r²SCAN with spin–orbit coupling", "program": "dft", "known_error": "In our tests on 11 semiconductors with no atom heavier than tellurium, r²SCAN's split-off energies were typically 5% under the measured ones (in Carrier and Wei, arXiv:cond-mat/0403409), while its gaps are usually too narrow, and its spin splittings have had only one test against measurement (Sakano et al., arXiv:1205.3005)."}, "notes": ["The bands, and so the gap, were made self-consistent with spin–orbit coupling, with no atom moved.", "The crystal has an inversion, which with time reversal keeps every level twofold, so no band's spins are split.", "Coordinates of k are in the reciprocal axes of the conventional cell.", "The remaining notes are on the crystal's structure and ground state.", "In a crystal of molecules, the gap in r²SCAN+rVV10 was typically 35 to 45% narrower than by G₀W₀ in our tests."], "values": {"r²SCAN_gap_without_the_coupling_eV": 3.25, "r²SCAN_gap_with_the_coupling_eV": 3.25, "valence_top_at": "zone-boundary point k = (0.5, 0, 0)", "conduction_bottom_at": "zone-boundary point k = (0.5, 0.5, 0.5)", "valence_spin_splitting_meV": 0, "valence_spin_splitting_coefficient_α_eV_Å": 0, "conduction_spin_splitting_meV": 0, "conduction_spin_splitting_coefficient_α_eV_Å": 0}, "structure": {"cell": {"a": 7.013, "b": 8.238, "c": 11.05, "alpha": 87.43, "beta": 83.17, "gamma": 75.01}, "sites": [["C", "2i", 0.0591, 0.4295, 0.1635], ["C", "2i", 0.1587, 0.5969, 0.303], ["C", "2i", 0.254, 0.8865, 0.6436], ["C", "2i", 0.2649, 0.6107, 0.0871], ["C", "2i", 0.2663, 0.9663, 0.8559], ["C", "2i", 0.3187, 0.1857, 0.4082], ["C", "2i", 0.3292, 0.6491, 0.3497], ["C", "2i", 0.3648, 0.7903, 0.5339], ["C", "2i", 0.3803, 0.8552, 0.7497], ["C", "2i", 0.4231, 0.1015, 0.2903], ["C", "2i", 0.4309, 0.2385, 0.4895], ["H", "2i", 0.0246, 0.3494, 0.2397], ["H", "2i", 0.0768, 0.4729, 0.851], ["H", "2i", 0.0366, 0.7094, 0.2906], ["H", "2i", 0.1063, 0.3541, 0.0813], ["H", "2i", 0.1022, 0.5166, 0.372], ["H", "2i", 0.1043, 0.763, 0.489], ["H", "2i", 0.1153, 0.8508, 0.6692], ["H", "2i", 0.14, 0.7205, 0.0764], ["H", "2i", 0.2156, 1.0204, 0.6187], ["H", "2i", 0.2979, 0.5396, 0.003], ["H", "2i", 0.3222, 0.1343, 0.2199], ["H", "2i", 0.3506, 0.3037, 0.5707], ["H", "2i", 0.395, 0.6545, 0.0997], ["H", "2i", 0.392, 0.7289, 0.2828], ["H", "2i", 0.4483, 0.5378, 0.3662], ["H", "2i", 0.4503, 0.966, 0.3071], ["H", "2i", 0.4517, 0.3665, 0.2006], ["O", "2i", 0.1357, 0.2025, 0.4287], ["O", "2i", 0.4045, 0.688, 0.7911], ["N", "2i", 0.2189, 0.5027, 0.1896], ["N", "2i", 0.2533, 0.74, 0.4618], ["F", "2i", 0.0833, 0.9429, 0.8844], ["F", "2i", 0.2421, 0.1326, 0.8295], ["F", "2i", 0.3596, 0.9347, 0.9567]], "relaxed_in": "r²SCAN+rVV10", "starting_structure": "a measured one from the Crystallography Open Database"}, "ground_state": {"method": "r²SCAN+rVV10", "program": "dft", "energy_above_hull_meV_per_atom": 231, "magnetic_order": "none"}, "notes_on_the_results": {"notes": ["Without the coupling, neither edge is a threefold level that lies clear of the other bands, so no split-off energy is given.", "The remaining notes are on the crystal's structure and ground state.", "Its volume ends 6% smaller than in the measured structure from which it began. The calculation leaves out thermal and zero-point expansion."]}, "run_times": {"this_property": ["r²SCAN single point, 2 runs (70 atoms): 12 s (18 k-points) and 31 s (72 k-points) on 16 vCPUs (Intel Xeon).", "r²SCAN single point with band energies, 2 runs (70 atoms, 18 k-points): 27 s (bands at 45 k-points) and 35 s (bands at 95 k-points) on 16 vCPUs (Intel Xeon).", "r²SCAN+SOC single point with band energies (70 atoms, 18 k-points, with a search for the band edges over many further k-points): 41 s on 16 vCPUs (Intel Xeon).", "Together these used 39 vCPU-minutes."]}}